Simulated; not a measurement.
{"formula": "YNbGe", "space_group": "P4/nmm", "property": "relaxed structure and formation energy", "method": {"name": "r²SCAN", "program": "dft", "known_error": "On alloys and other crystals with few anions or none in our tests, it missed measured formation enthalpies by 0.05 eV per atom and volumes by 1.5% on average. Its competing phases and elements may have used one too. Put on one zero, their energies agreed within 0.13 meV per atom in nine of ten, but about one magnetic run in fifty ended in another state."}, "notes": ["A learned potential took the relaxation's first steps, and DFT finished it. No distortion of lower symmetry was looked for, except any that an order of spins or orbitals brings, so the crystal may be unstable against one.", "The hull is built from a list of measured and predicted phases of these elements, in the same method. Most of those were relaxed by a learned potential and then loosely by DFT, which in a few left the potential's cell as it was.", "In our tests the cohesive energies of 22 transition metals missed by 0.4 eV per atom on average, and a compound carries its elements' errors in proportion.", "The states at the Fermi level are averaged over about 0.1 eV.", "Our list of phases has no other structure of this formula, so none was compared.", "r²SCAN can give a metal moments that are too large, or that the real one lacks, and can choose the wrong order."], "values": {"formation_energy_eV_per_atom": -0.755, "energy_above_hull_meV_per_atom": 0, "cohesive_energy_eV_per_atom": 5.57, "band_gap_eV": 0.0, "states_at_fermi_level_per_eV_per_atom": 0.32, "unenhanced_sommerfeld_coefficient_mJ_per_K2_per_mol_of_atoms": 0.76, "density_g_per_cm3": 6.63, "volume_Å3_per_atom": 21.24, "magnetic_order": "ferromagnetic", "kind_of_order_is_decided_in_this_method": true, "net_moment_μB_per_formula_unit": 0.7, "dimensions_of_bonding": 3, "is_polar": false, "nearest_neighbours_Å": {"Nb–Ge": 2.77, "Y–Ge": 2.97}, "neighbours": {"Y": "5 Ge (4 at 2.97 and 1 at 3.20 Å), 4 Nb at 3.44 Å and 4 Y at 3.67 Å", "Nb": "4 Ge at 2.77 Å, 4 Nb at 2.84 Å and 4 Y at 3.44 Å", "Ge": "4 Nb at 2.77 Å and 5 Y (4 at 2.97 and 1 at 3.20 Å)"}, "lowest_mixture_of_other_formulas": [{"formula": "Y4Ge3", "space_group": "I-43d", "share_of_atoms": 0.583, "formation_energy_eV_per_atom": -1.013, "structure_is_by_analogy": true}, {"formula": "Nb2Ge", "space_group": "Pnma", "share_of_atoms": 0.25, "formation_energy_eV_per_atom": -0.511, "structure_is_from": "Alexandria"}, {"formula": "Nb", "share_of_atoms": 0.167}], "energy_above_that_mixture_meV_per_atom": -37}, "structure": {"origin_choice": 2, "cell": {"a": 4.015, "c": 7.903}, "sites": [["Y", "2c", 0.25, 0.25, 0.353], ["Nb", "2a", 0.75, 0.25, 0], ["Ge", "2c", 0.25, 0.25, 0.758]], "relaxed_in": "r²SCAN", "before_relaxation": {"source": "a calculated one from the Open Quantum Materials Database", "space_group": "P4/nmm", "origin_choice": 2, "cell": {"a": 4.03, "c": 7.871}, "sites": [["Y", "2c", 0.25, 0.25, 0.3524], ["Nb", "2a", 0.75, 0.25, 0], ["Ge", "2c", 0.25, 0.25, 0.7554]]}}, "notes_on_the_results": {"notes": ["The formation energy is relative to hcp Y (ferromagnetic in r²SCAN, unlike the real metal; the moments lower it by about 40 meV per atom), bcc Nb and diamond Ge.", "The relaxed crystal is itself among the listed phases, one from OQMD."]}, "run_times": {"relaxation_and_ground_state": ["The learned potential PET-MAD, first guess at the structure, which DFT may not use (6 atoms): 11 s on 4 vCPUs (AMD EPYC).", "r²SCAN single point, 8 runs: from 7 s (6 atoms, 384 k-points, light settings) to 35 s (12 atoms, 196 k-points, spin-polarised, light settings) on 4 vCPUs (AMD EPYC), summing to 2.4 min.", "r²SCAN single point, 3 runs (12 atoms, spin-polarised): from 13 s to 15 s (both of those: 192 k-points, light settings) on 16 vCPUs (AMD EPYC), summing to 41 s.", "r²SCAN relaxation (6 atoms, 294 k-points, spin-polarised, 6 steps): 10 s on 16 vCPUs (AMD EPYC).", "r²SCAN single point (24 atoms, 96 k-points, spin-polarised, light settings): 36 s on 16 vCPUs (AMD EPYC).", "r²SCAN single point with band energies (6 atoms, 648 k-points, bands at 160 k-points, spin-polarised): 14 s on 16 vCPUs (AMD EPYC).", "Together these used 37 vCPU-minutes."]}}